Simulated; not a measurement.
{"formula": "Sc5Pd2Pt", "space_group": "I4/mcm", "property": "magnetic ground state among collinear orders", "method": {"name": "r²SCAN", "program": "dft", "known_error": "On metals with no moment on V to Ni or in an f shell in our tests, it told rightly whether a magnet has a net moment or is an antiferromagnet in 4 of 7, gave moments to 7 of 18 that have no magnetic order, and made weak magnets' moments several times too large. Its competing phases and elements may have used any of our builds. Put on one zero, their energies agreed within 0.13 meV per atom in nine of ten, but about one magnetic run in fifty ended in another state."}, "notes": ["The moments are spins alone, and a site's is that within a sphere whose radius is about 0.4 of its atom's shortest bond.", "A label such as Sc2 counts that element's sites, in the structure's order.", "The values with spin–orbit coupling rest on a further run, with no atom moved and the spins started along c. All the others leave it out.", "This is the lowest state found from nine collinear starts."], "caution": "Some of these results are doubtful; see the notes after them.", "structure": {"cell": {"a": 6.79, "c": 13.881}, "sites": [["Sc", "4c", 0, 0, 0], ["Sc", "16l", 0.1703, 0.6703, 0.1517], ["Pd", "8h", 0.3634, 0.8634, 0], ["Pt", "4a", 0, 0, 0.25]], "relaxed_in": "r²SCAN", "starting_structure": "a calculated one from the Alexandria database"}, "values": {"magnetic_order": "ferromagnetic", "kind_of_order_is_decided_in_this_method": false, "net_moment_μB_per_formula_unit": 0.46, "magnetisation_T": 0.033, "site_moments_μB": {"Sc2": 0.05}, "spin_polarisation_at_fermi_level_percent": -3, "with_spin_orbit": {"net_spin_moment_μB_per_formula_unit": 0.54}, "without_it_on_the_same_k_points": {"net_spin_moment_μB_per_formula_unit": 0.49}}, "ground_state": {"method": "r²SCAN", "program": "dft", "energy_above_hull_meV_per_atom": 65}, "notes_on_the_results": {"notes": ["Its moments are too faint for the states to be ranked, so the kind of order isn't decided.", "The polarisation is averaged over about 0.1 eV, and is negative since it favours the minority spin.", "DFT often gives a metal weak moments that the real one lacks, so this one's may not be real."]}}